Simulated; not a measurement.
{"material": "amorphous Hf₆₆Ta₁₇Zr₁₇ oxide", "nominal_atomic_percent": {"Hf": 21.39, "O": 67.59, "Ta": 5.51, "Zr": 5.51}, "how_its_cells_were_made": "The learned potential PET-MAD-S 1.6 cooled 6 melts of about 100 atoms (starting temperature 4100 to 4500 K) at 90 to 290 K/ps, with its pressure corrected to DFT's, to 45% of their starting temperature, and then to 300 K in a few ps. VASP, in r²SCAN+rVV10 without spin, then relaxed each glass's atoms and volume at 0 K. Springs kept the hot anions from pairing. So fast a quench leaves more disorder than a real glass has, and the composition may really crystallise or unmix.", "cell": "Number 5 of 6. One cell's values scatter about the glass's.", "atoms_in_the_cell": {"Hf": 21, "O": 67, "Ta": 6, "Zr": 5}, "structure": {"method": "A learned potential's quench, last relaxed in r²SCAN+rVV10 by our DFT code.", "cubic_cell_side_angstrom": 10.9, "positions_angstrom": {"Hf": [[10.48, 2.58, 8.07], [1.71, 1.39, 3.8], [4.4, 6.5, 4.71], [1.42, 7.69, 9.74], [6.93, 6.61, 1.95], [1.89, 4.55, 9.43], [2.56, 1.46, 7.25], [9.67, 10.31, 3.09], [6.8, 7.19, 9.85], [2.2, 4.42, 4.08], [0.68, 6.2, 6.36], [9.67, 4.59, 3.32], [7.73, 1.99, 9.81], [3.84, 5.11, 0.91], [4.47, 2.51, 4.91], [4.27, 1.8, 10.9], [1.39, 10.63, 1.01], [9.23, 8.16, 7.72], [8.19, 7.19, 4.75], [3.91, 9.88, 9.13], [0.6, 2.76, 0.99]], "O": [[6.3, 7.11, 3.89], [9.29, 8.69, 4.1], [5.14, 10.27, 7.64], [2.4, 1.55, 0.82], [8.39, 6.23, 8.54], [9.45, 6.6, 6.34], [0.38, 1.16, 6.89], [4.37, 4.46, 4.88], [7.91, 2.95, 0.62], [6.65, 4.72, 2.56], [0.2, 0.94, 2.39], [2.09, 2.75, 5.44], [8.8, 6.37, 2.91], [0.76, 3.24, 3.08], [2.95, 6.27, 10.27], [9.29, 1.08, 8.89], [7.01, 1.23, 6.41], [0.57, 10.53, 4.58], [6.96, 8.44, 0.79], [5.84, 2.23, 9.45], [2.43, 6.03, 5.4], [5.05, 9.61, 2.34], [8.63, 3.64, 8.88], [2.78, 8.35, 8.41], [9.47, 10.04, 7.02], [0.02, 3.42, 10.0], [0.16, 0.8, 10.68], [10.68, 8.83, 9.19], [5.38, 6.38, 0.72], [3.27, 2.63, 3.27], [5.8, 1.28, 1.5], [7.75, 0.15, 10.71], [7.98, 6.06, 0.27], [8.53, 2.89, 3.28], [2.54, 10.62, 2.74], [3.74, 3.64, 10.0], [7.83, 10.6, 2.4], [7.57, 8.29, 6.41], [5.01, 3.46, 1.21], [3.4, 0.61, 4.98], [1.56, 6.25, 8.16], [2.14, 10.36, 7.15], [8.06, 8.78, 9.23], [3.47, 4.8, 7.86], [10.54, 4.64, 7.44], [10.38, 9.63, 1.17], [9.0, 0.62, 4.64], [0.25, 5.22, 4.53], [0.39, 8.2, 6.59], [9.17, 2.93, 6.37], [3.29, 5.6, 2.79], [10.05, 4.31, 1.35], [6.77, 4.18, 7.04], [8.31, 4.98, 5.05], [1.91, 4.22, 0.66], [5.7, 5.67, 8.99], [1.6, 2.91, 8.23], [6.28, 2.27, 4.04], [0.17, 6.13, 10.24], [3.3, 0.96, 9.13], [4.93, 7.02, 6.47], [4.37, 2.36, 6.92], [4.96, 10.64, 10.72], [5.15, 8.18, 9.33], [2.25, 9.28, 10.75], [5.7, 10.11, 4.83], [3.44, 8.29, 4.33]], "Ta": [[4.04, 9.93, 3.88], [8.54, 4.84, 7.03], [0.4, 10.15, 6.4], [6.72, 2.93, 2.13], [6.42, 10.24, 1.16], [8.05, 2.07, 5.1]], "Zr": [[9.48, 5.0, 10.37], [5.13, 3.8, 8.26], [9.6, 10.29, 10.18], [4.03, 6.74, 8.21], [6.65, 10.14, 6.51]]}}, "density": {"method": "The volume that VASP's r²SCAN+rVV10 gave after the learned potential's quench.", "known_error": "It was 4% from the measured density (root mean square) in 45 oxide glasses and dense films.", "g_per_cm3": 8.16}, "thermal_conductivity": {"method": "Calculated by the harmonic theory of Allen and Feldman, in r²SCAN+rVV10 without spin, by our plane-wave PAW DFT code. That relaxed the cell's atoms again at its volume, to 0.003 eV/Å, and found its force constants by perturbation theory, at 500 eV and Γ. They were interpolated to 4×4×4 wavevectors, with the long-ranged forces of the Born charges. A mode's diffusivity sums its couplings to the others by the heat flux, and we gave that sum's delta function a Gaussian's standard deviation of 1.1 meV, which is four spacings of the lower half of the modes. The modes have Bose–Einstein statistics, and the structure is frozen at every temperature. Anharmonicity, the long free paths of sound waves, any electrons' heat and a film's interfaces are left out.", "known_error": "It usually reads low, and it failed its check on films. For about 55 bulk oxide glasses at room temperature, it gave a median 0.8 of the measured value, and 0.65 to 1.1 for eight in ten. About a quarter of those were measured as diffusivities, which we multiplied by our own heat capacities. For 19 oxide and nitride films the median was 0.8 too, but that range was 0.5 to 1.6, and it predicted the changes between one laboratory's films no better than assuming none. In–Zn and In–Ga–Zn oxides read 0.45 to 0.75, and no oxide of Hf or Zr could be checked. Other temperatures are nearly unchecked, and the cold values can be much lower still, as Si₃N₄'s was at 100 K.", "cautions": ["Some of these results are doubtful; see the notes after them."], "at_300_k_w_per_m_k": 0.795, "along_x_y_and_z_at_300_k_w_per_m_k": [0.772, 0.816, 0.797], "by_temperature_w_per_m_k": {"100 K": 0.406, "150 K": 0.55, "200 K": 0.658, "250 K": 0.737, "300 K": 0.795, "400 K": 0.868, "500 K": 0.91, "600 K": 0.935}, "notes_on_the_results": {"cautions": ["In this cell, some interpolated modes away from Γ are imaginary, and are left out."]}}, "dielectric_response": {"method": "Perturbation theory in r²SCAN+rVV10 by our DFT code, on a shifted 2×2×2 mesh, with the ions' part from the harmonic modes at Γ. One soft mode can dominate that part in a cell.", "known_error": "These weren't themselves checked against measurements. In 356 oxide cells both constants were a median 2% above those of a method in VASP, whose static constant erred by about 25% against measured oxides. That one was 1.6 to 1.8 times too high for five of nine films with much La or Zr, and only 0.4 to 0.6 of the four highest measured constants, those of Nb₂O₅, SrTa₂O₆, LaLuO₃ and a bismuth borate.", "electronic_dielectric_constant": 4.29, "static_dielectric_constant": 19.3, "mean_born_charges_e": {"Hf": 5.06, "O": -2.5, "Ta": 5.97, "Zr": 5.07}}, "notes_on_the_results": {"remarks": ["1 of the 6 melts showed Bragg peaks at first, and ended amorphous only when cooled again, faster."]}, "run_times": ["r²SCAN+rVV10 relaxation, perturbation theory with a field and Allen–Feldman sums in our DFT code (99 atoms): 541 s on 16 vCPUs (AMD EPYC)."]}